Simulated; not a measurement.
{"title": "C₂H₅* → C₂H₅(g), at a surface Al atom on otherwise H-covered AlN(0001)", "sort": "desorption of a radical", "process": "epitaxy on AlN from the vapour, or its doping, pretreatment or contamination", "equation": "C₂H₅* → C₂H₅(g)", "surface": "H-covered AlN(0001): the face that ends in Al. Three top atoms in four bear H, except at the reacting site. The site is two neighbouring top atoms (Al and Al), of which the first bears C₂H₅ and the second H. The step takes place at the first of those two atoms. In the equation, * marks a group on the surface.", "series": [{"series": "desorption of a radical, as the reaction changes (crystal: AlN; face: (0001); cover of the other sites: H; other atom's group: H; at a surface Al atom, with one top atom in four uncovered)", "what_changes": "the reaction", "here": "C₂H₅* → C₂H₅(g)"}, {"series": "desorption of a radical, as the crystal changes (reaction: C₂H₅* → C₂H₅(g); face: (0001); cover of the other sites: H; other atom's group: H)", "what_changes": "the crystal", "here": "AlN, at a surface Al atom, with one top atom in four uncovered"}, {"series": "desorption of a radical, as the face changes (reaction: C₂H₅* → C₂H₅(g); crystal: AlN; cover of the other sites: H; other atom's group: H)", "what_changes": "the face", "here": "(0001), at a surface Al atom, with one top atom in four uncovered"}], "method": {"slab": "The slab has 8 atomic layers, and was built at the bulk's r²SCAN+rVV10 lattice constants. Its lowest two layers are held, as is the underside's ending of H on three dangling bonds in four and BF₃ on the fourth. The top's reconstruction and cover were chosen, and weren't tested against others. For this record DFT relaxed all but the 45 held atoms of the slab's 132 (Al₄₈B₃C₂H₂₂N₄₈F₉), in a periodic cell of 10.75 by 10.75 Å at 120° (1.00 nm²) that is 27.5 Å high.", "dft": "Plane-wave PAW DFT in our DFT code, with a cutoff of 570 eV (around which the plane waves fade out), a 2×2 mesh of k-points shifted from Γ by 0.5 and 0.5 of a step, Gaussian smearing of 0.02 eV and a dipole correction. Each gas is one molecule in a box, at the same cutoff. Structures were converged on r²SCAN+rVV10's own forces, to 0.03 eV/Å unless a doubt says otherwise, by our optimiser, in which a learned potential only chooses the next point. Each energy is then a single point with a search for lower electronic states, magnetic ones included. The values in HSE06-D3(BJ), rev-vdW-DF2, RPBE and ωB97M-V are such single points on r²SCAN+rVV10's structures, and not those methods' own minima or saddles. RPBE has no dispersion term, so can put a state that dispersion binds, as it does a large adsorbed molecule, far too high.", "search": "Where a state's sites or forms were searched, that was done with the potential PET-MAD (PET-MAD-S 1.6, learned from r²SCAN without spin), with D3(BJ) added. DFT relaxed the lowest few, and its lowest is given, passing over any that were seen to have split or swapped atoms. A lower form may exist."}, "known_errors": ["Too few measurements were found to check this sort of step. Against the measured barrier to methyl's desorption from GaAs(001), whose face and coverage needn't be ours, r²SCAN+rVV10 was 0.37 eV too low (19% of its size). On the same structures the error was 0.26 eV (13%) in HSE06-D3(BJ), 0.36 eV (18%) in rev-vdW-DF2, 0.74 eV (38%) in RPBE.", "On our structures, mostly of non-metals, VASP's single points repeated 133 of r²SCAN+rVV10's barriers to 0.008 eV on average (1% of their mean size), and 159 reaction energies to 0.012 eV (1%). A finer k-mesh moved such values by under 0.01 eV on average (under 1%), and by 0.17 eV at most.", "Energies are electronic ones, extrapolated to no smearing, with no zero-point, thermal or entropy terms and no spin–orbit coupling. They hold for this slab and coverage, and the slab's size wasn't varied for this case."], "values": [{"quantity": "desorption energy", "definition": "The energy that it takes to break the Al–C bond and carry the radical to the gas, with the surface relaxed before and after. No path between the two was calculated.", "eV": {"r²SCAN+rVV10": 3.68, "HSE06-D3(BJ)": 3.93, "rev-vdW-DF2": 3.68, "RPBE": 2.84, "ωB97M-V": 4.2}, "agreement": "The slab's 4 methods with dispersion agree on the sign, and span 0.52 eV, or 14% of r²SCAN+rVV10's value. RPBE, without dispersion, has the same sign as r²SCAN+rVV10."}], "states": {"about": "All of these are r²SCAN+rVV10's, unless a key names another method. An atom's number is its place in the cell, and a bonded neighbour is any atom within about 1.3 times the sum of the covalent radii, which at a saddle can be a mere contact. Atoms' moments are Hirshfeld's. A slab's gap and edges are those of the whole thin slab at its k-points, surface states and underside included, so they aren't the material's own. Those points omit Γ, so they can overstate even the slab's gap, and serve only to compare states. Where a molecule has no bound empty level, its LUMO is a state of its box. The dipole is the whole cell's, and is positive where its positive end is on top.", "each": [{"state": "the surface before", "formula": "Al₄₈B₃C₂H₂₂N₄₈F₉", "forms_relaxed_by_dft": 2, "bonded_neighbours_Å": {"Al6": "N17 1.91, N16 1.92, N20 1.94, C126 1.99", "C126": "H132 1.09, H131 1.09, C127 1.54, Al6 1.99"}, "bader_charges_e": {"Al6": 2.45, "C126": -0.67}, "gap_eV": {"r²SCAN+rVV10": 3.98, "HSE06-D3(BJ)": 4.8}, "band_edges_from_the_vacuum_eV": {"r²SCAN+rVV10": {"highest_filled": -7.32, "lowest_empty": -3.34}, "HSE06-D3(BJ)": {"highest_filled": -7.86, "lowest_empty": -3.07}}, "dipole_e_Å": 0.06, "positions_Å": "Al6 3.57 3.03 16.18; N16 4.51 1.54 15.42; N17 1.79 3.10 15.47; N20 4.46 4.62 15.52; C126 3.56 2.45 18.09; C127 3.57 0.91 18.24; H131 4.44 2.83 18.62; H132 2.69 2.83 18.62"}, {"state": "the surface after", "formula": "Al₄₈B₃N₄₈H₁₇F₉", "forms_relaxed_by_dft": 2, "bonded_neighbours_Å": {"Al6": "N17 1.91, N20 1.94, N16 1.94"}, "bader_charges_e": {"Al6": 1.82}, "moments_muB": {"cell": 1.0, "Al6": 0.56}, "gap_eV": {"r²SCAN+rVV10": 1.41, "HSE06-D3(BJ)": 1.84}, "band_edges_from_the_vacuum_eV": {"r²SCAN+rVV10": {"highest_filled": -5.49, "lowest_empty": -4.09}, "HSE06-D3(BJ)": {"highest_filled": -5.68, "lowest_empty": -3.84}}, "dipole_e_Å": -0.28, "positions_Å": "Al6 3.56 3.10 16.18; N16 4.49 1.56 15.46; N17 1.79 3.10 15.46; N20 4.49 4.64 15.46"}, {"state": "C₂H₅ in the gas", "formula": "C₂H₅", "bonded_neighbours_Å": {"C1": "H7 1.08, H6 1.08, C2 1.48"}, "bader_charges_e": {"C1": -0.07}, "moments_muB": {"molecule": 1.0, "C1": 0.74}, "homo_lumo_gap_eV": {"r²SCAN+rVV10": 3.42, "HSE06-D3(BJ)": 4.01}}]}, "run_times": ["relaxations with the learned potential PET-MAD and D3(BJ), 2 runs (125 to 132 atoms): 39 to 53 s each on 8 vCPUs (AMD EPYC).", "r²SCAN+rVV10 relaxation in our DFT code, with the learned potential PET-MAD choosing the steps, 4 runs (125 to 132 atoms): 163 to 1,089 s each on 16 vCPUs (AMD EPYC 9755).", "r²SCAN+rVV10 single point in our DFT code, with a search for lower electronic states, 4 runs (125 to 132 atoms): 133 to 216 s each on 16 vCPUs (AMD EPYC, Intel Xeon).", "rev-vdW-DF2 single point in our DFT code, with a search for lower electronic states, 2 runs (125 to 132 atoms): 73 to 97 s each on 16 vCPUs (AMD EPYC).", "RPBE single point in our DFT code, with a search for lower electronic states, 2 runs (125 to 132 atoms): 62 to 121 s each on 16 vCPUs (AMD EPYC, Intel Xeon).", "HSE06-D3(BJ) single point in our DFT code, with a search for lower electronic states, 2 runs (125 to 132 atoms): 580 to 738 s each on 16 vCPUs (AMD EPYC).", "ωB97M-V single point in our DFT code, with a search for lower electronic states, 2 runs (125 to 132 atoms): 1,713 to 2,274 s each on 16 vCPUs (AMD EPYC, Intel Xeon).", "r²SCAN+rVV10 relaxation of a molecule in our DFT code, with the learned potential PET-MAD choosing the steps (7 atoms): 103 s on 8 vCPUs (AMD EPYC).", "r²SCAN+rVV10 single point of a molecule in our DFT code, with a search for lower electronic states (7 atoms): 28 s on 8 vCPUs (AMD EPYC).", "rev-vdW-DF2 single point of a molecule in our DFT code, with a search for lower electronic states (7 atoms): 18 s on 8 vCPUs (AMD EPYC).", "RPBE single point of a molecule in our DFT code, with a search for lower electronic states (7 atoms): 11 s on 8 vCPUs (AMD EPYC).", "HSE06-D3(BJ) single point of a molecule in our DFT code, with a search for lower electronic states (7 atoms): 13 s on 8 vCPUs (AMD EPYC).", "ωB97M-V single point of a molecule in our DFT code, with a search for lower electronic states (7 atoms): 39 s on 8 vCPUs (AMD EPYC)."]}